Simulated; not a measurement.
{"fragment": "SiBrI2", "formula": "SiBrI2", "face": "TaSi₂(10-12)", "about": "Part of a network of reactions for the thermal atomic layer deposition of TaSi2 on itself. The slab was cut from the crystal at rev-vdW-DF2's lattice (a = 4.800, c = 6.586 Å), and is 7.6 Å thick, with its lowest 52% of atoms held and Si outermost. In rev-vdW-DF2 it had the lowest surface energy of 24 endings of 6 low-index faces that aren't polar, each in its smallest cell, at chemical potentials midway between those of the film's equilibria with its two neighbouring solids. In rev-vdW-DF2's tests of this slab with Cl, CO and an adatom, a finer k-mesh than the energies' moved an energy of adsorption by up to 0.009 eV (0.6%), a wider cell (where the site was the same) by 0.01 eV (0.7%), and more held layers by 0.06 eV (3.8%), where the percentages are of those energies' mean size.", "method": "Plane-wave PAW DFT. rev-vdW-DF2 made the structures and vibrations, from starts that learned potentials proposed, and r²SCAN+rVV10, optB88-vdW and RPBE are single points on those structures. optB88-vdW is close kin to rev-vdW-DF2, so their agreement shows little, and RPBE has no dispersion, so it binds large fragments too weakly. A star marks what is adsorbed. Each fragment is alone in its cell on a clean face, where a film that grows is crowded and rough. Energies are electronic, with no zero-point energy unless they say so. The slab is Ta27Si60, with its lowest 45 atoms held, in a cell of 1.53 nm² by 25 Å, with a dipole correction. Its k-mesh is 2×2 shifted for structures and 3×3 shifted for energies, which are extrapolated from a Gaussian smearing of 0.2 eV. Each energy had a search for lower electronic states. rev-vdW-DF2's also tested for a magnet, and the other methods have spin only where it found one. Free molecules and solids were relaxed in rev-vdW-DF2 too, in cells and meshes of their own, and each method has one cutoff for them and the slab. Atoms count as bonded within 1.22 times the sum of their covalent radii plus 0.1 Å, and hollows of different stacking aren't told apart. Wavenumbers are with the slab held still, so by the reduced mass the stretch of a bond to one of its atoms is too low, by up to about half where that atom is much the lighter.", "search": "The learned potential PET-MAD relaxed 112 starts, which were made by docking it at random sites. It then tried 64 changes to the lowest. Another learned potential relaxed 144 more starts. DFT relaxed 5 of the proposed structures.", "known_errors": ["Against 9 binding energies of H, O and small molecules on Ru, Rh and Ir, derived from measurements, the mean absolute error was 0.33 eV (29% of the mean size) in rev-vdW-DF2, 0.49 (43%) in r²SCAN+rVV10, 0.33 (29%) in optB88-vdW and 0.29 (25%) in RPBE. In rev-vdW-DF2, all of them were too strong. RPBE's error is mostly that of NH₃ and two alkanes, which it binds too weakly or not at all. In rev-vdW-DF2, 7 differences between them of over 0.2 eV (0.61 on average) were 25% off, and 100% had the right sign. So rev-vdW-DF2 missed our pass mark (0.2 eV and 25%, with differences under 50% off and 85% right in sign). Trends between faces are barely tested. No measured case had a halogen, a precursor or a large ligand, or was on Mo or a compound.", "A random 75 early fragments were searched again, about three times as hard and from another seed. In rev-vdW-DF2 that found a state over 0.1 eV lower (3% of a mean formation energy) in 6 of them, by at most 0.8 eV. The larger ones among them had had about 50 to 65 starts on PET-MAD, where later ones have 112."], "first_starts_that_became_something_else_on_PET-MAD": {"SiBrI* + I*": 28, "SiI* + Br* + I*": 11, "SiI2* + Br*": 5, "SiBr* + 2 I*": 4, "others": 1}, "formation_energy_eV": {"reaction": "HBr(g) + SiH4(g) + 2 HI(g) → SiBrI2* + 3.5 H2(g)", "rev-vdW-DF2": -3.55, "r²SCAN+rVV10": -3.54, "optB88-vdW": -3.59, "RPBE": -2.18, "range": "1.41 eV, 44% of their mean size (0.05 eV without RPBE)", "signs": "agree"}, "in_rev-vdW-DF2": {"bonded": "Si to 1 Ta; I to 1 Si and 1 Ta", "bonds_to_the_slab_Å": {"Si2–Ta(s)": [2.57], "I3–Si(s)": [3.08], "I3–Ta(s)": [3.1]}, "own_bonds_Å": {"Br1–Si2": 2.28, "Si2–I3": 2.71, "Si2–I4": 2.54}, "bader_charge_e": -0.45, "bader_charges_e": {"Br1": -0.63, "Si2": 0.94, "I3": -0.35, "I4": -0.41}, "work_function_eV": {"clean": 4.94, "with_it": 5.03}, "d_band_centre_of_the_bonded_atoms_when_clean_eV": 0.62, "largest_move_of_a_slab_atom_Å": 0.15, "wavenumbers_cm-1": "19 25 30 50 65 71 78 88 125 216 324 388", "poses_and_their_eV_above_it_on_the_structures_mesh": [["Si to 1 Ta; I to 1 Si and 1 Ta", 0.0], ["Br to 1 Ta; Si to 1 Ta", 0.12], ["Si to 1 Ta; I to 1 Si", 0.13], ["Si to 1 Si; I to 1 Si and 1 Ta", 0.38]], "structure_Å": "Br1 0.00 0.00 3.19; Si2 -1.65 -0.70 1.77; I3 -3.36 1.41 1.89; I4 -2.82 -2.45 3.18; Ta(s) -1.38 -0.99 -0.76; Ta(s) -2.79 1.92 -1.11; Si(s) -5.30 0.80 -0.41"}, "run_times": ["a search for a fragment's poses with the learned potential PET-MAD (91 atoms): 535 s on 16 vCPUs (AMD EPYC).", "relaxations with a learned potential, and not DFT (91 atoms): 22 s on one shared H100.", "rev-vdW-DF2 relaxation of a slab, 6 runs (87 to 91 atoms): 36 to 433 s each on 16 vCPUs (AMD EPYC, Intel Xeon).", "rev-vdW-DF2 single point on a slab, with a search for lower electronic states, 3 runs (87 to 91 atoms): 24 to 328 s each on 16 vCPUs (AMD EPYC).", "r²SCAN+rVV10 single point on a slab, with a search for lower electronic states, 2 runs (87 to 91 atoms): 135 to 196 s each on 16 vCPUs (AMD EPYC).", "optB88-vdW single point on a slab, with a search for lower electronic states, 2 runs (87 to 91 atoms): 43 to 103 s each on 16 vCPUs (AMD EPYC, Intel Xeon).", "RPBE single point on a slab, with a search for lower electronic states, 2 runs (87 to 91 atoms): 48 to 249 s each on 16 vCPUs (AMD EPYC, Intel Xeon).", "rev-vdW-DF2 force constants of an adsorbate by finite differences in the DFT code (91 atoms): 467 s on 16 vCPUs (AMD EPYC)."]}